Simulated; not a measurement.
{"formula": "LaIn3", "space_group": "Pm-3m", "property": "surface energy and work function", "of": {"face": "(1 1 1)", "termination": "LaIn3, with LaIn3 at 2.75 Å beneath it as cut"}, "method": {"name": "r²SCAN on a slab", "program": "dft", "known_error": "In our r²SCAN tests, work functions were 0.2 eV too low on average and up to 0.7 (37 faces of 16 crystals), and five elements' mean surface energies within 21% of measurement; compounds' are untested."}, "notes": ["The surface stress is rough: in our test on one face of a metal, it went from 0.8 to 1.9 N/m with the mesh and the thickness.", "The cut breaks 15.2 In–In (3.37 Å) and 15.2 La–In (3.37 Å) bonds per nm², for the two new faces together.", "The slab is bare and stoichiometric. A learned potential (PET-OMat) chose its cut and starting positions, from which r²SCAN relaxed it. A reconstruction may have been missed, and no other thickness was tried.", "The remaining notes are on the crystal's structure and ground state.", "A real form can lie above another if it is made at high pressure or temperature. DFT can also misrank two forms, as r²SCAN puts rutile above anatase, and hcp Co above bcc."], "caution": "The crystal's structure or ground state is in some doubt; see the notes after the results.", "values": {"surface_energy_J_per_m2": 0.74, "work_function_eV": 3.63, "tensile_surface_stress_averaged_over_directions_N_per_m": 0.8, "outer_atoms_move_out_from_slab_middle_A": {"In": 0.03, "La": -0.05}}, "structure": {"cell": {"a": 4.767}, "sites": [["La", "1a", 0, 0, 0], ["In", "3c", 0, 0.5, 0.5]], "relaxed_in": "r²SCAN", "starting_structure": "a calculated one from the Materials Project", "slab": {"atoms": 24, "thickness_A": 16.5, "surface_cell": {"a": 6.74, "b": 6.74, "gamma": 60.0}}}, "ground_state": {"method": "r²SCAN", "program": "dft", "energy_above_hull_meV_per_atom": 10, "magnetic_order": "none"}, "notes_on_the_results": {"notes": ["The remaining notes are on the crystal's structure and ground state.", "The crystal lies 10 meV per atom above another structure of this formula, one built by analogy with a form of LaAl₃, in space group P6_3/mmc."]}, "run_times": {"this_property": ["The learned potential PET-OMat, first guess at the structure, which DFT may not use (4 atoms): 10 s on 4 vCPUs (AMD EPYC).", "The learned potential PET-OMat, screening and relaxations of candidate slabs, 3 runs (at most 112 atoms): from 20 s (1 face) to 88 s (9 faces) on 16 vCPUs, summing to 2.4 min.", "r²SCAN relaxation in a fixed cell, 4 runs (cell with vacuum): from 16 s (24 atoms, 36 k-points, 4 steps) to 68 s (40 atoms, 24 k-points, 5 steps) on 16 vCPUs (AMD EPYC), summing to 2.4 min.", "r²SCAN single point, 3 runs (cell with vacuum): from 17 s (24 atoms, 81 k-points) to 57 s (40 atoms, 54 k-points) on 16 vCPUs (AMD EPYC), summing to 1.9 min.", "r²SCAN single point, 5 runs: from 16 s (4 atoms, 2,016 k-points) to 70 s (8 atoms, 1,080 k-points) on 4 vCPUs (AMD EPYC), summing to 3.3 min.", "Together these used 2.0 vCPU-hours.", "These runs were for 4 cuts of its faces together."]}}